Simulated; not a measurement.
{"formula": "CaLa2Si6", "space_group": "P6/mmm", "property": "plasma frequency and Fermi velocity", "method": {"name": "r²SCAN", "program": "The DFT code and BoltzTraP2 26.3.1", "known_error": "In our tests on 28 metals, its plasma frequencies missed the measured ones by 13% in the median and were mostly too high, most of all in the magnets Fe and FeSn, at 1.7 and 2.6 times the measured."}, "notes": ["BoltzTraP2 interpolated the bands from 231 irreducible k-points. The sums over the Fermi surface are at 300 K, without spin–orbit coupling. The plasma frequency is Drude's, unscreened. All electrons are taken to have one mean free path λ, which isn't calculated. Correlations that make electrons heavier are left out."], "structure": {"cell": {"a": 7.103, "c": 4.395}, "sites": [["Ca", "1a", 0, 0, 0], ["La", "2c", "1/3", "2/3", 0], ["Si", "6k", 0.333, 0, 0.5]], "relaxed_in": "r²SCAN", "starting_structure": "a calculated one from the Alexandria database"}, "values": {"plasma_frequency_eV": 5.18, "rms_fermi_velocity_1e5_m_per_s": 6.15, "resistivity_times_mean_free_path_1e-16_ohm_m2": 12.0, "lowest_plasma_frequency_eV": 3.52, "highest_plasma_frequency_eV": 5.83, "resistivity_times_mean_free_path_along_best_axis_1e-16_ohm_m2": 9.77, "resistivity_times_mean_free_path_along_worst_axis_1e-16_ohm_m2": 22.2}, "ground_state": {"method": "r²SCAN", "program": "dft", "energy_above_hull_meV_per_atom": 51, "magnetic_order": "none"}, "notes_on_the_results": {"notes": ["The plasma frequency is 5.83 eV in the ab plane and 3.52 along c, with a root mean square of 5.18. On their own k-mesh, these sums have 0.58 states per eV and atom at the Fermi level.", "The resistivity times λ is 9.77 × 10⁻¹⁶ Ω m² in the ab plane and 22.2 along c, with a harmonic mean of 12.0."]}, "run_times": {"this_property": ["r²SCAN single point with band energies (9 atoms, 324 k-points, bands at 48 k-points): 15 s on 4 vCPUs (AMD EPYC).", "r²SCAN single point with band energies, 4 runs (9 atoms, 324 k-points): from 6 s (bands at 112 k-points) to 12 s (bands at 320 k-points) on 16 vCPUs (AMD EPYC), summing to 37 s.", "BoltzTraP2, band interpolation and Boltzmann transport, 3 runs (9 atoms, 4 bands): from 6 s (48 irreducible k-points) to 7 s (112 irreducible k-points) on 4 vCPUs (Intel Xeon), summing to 19 s.", "Together these used 12 vCPU-minutes."]}}